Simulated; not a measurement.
{"formula": "CrPd14Te", "space_group": "P4/mmm", "property": "electric field gradients and quadrupole couplings", "method": {"name": "r²SCAN", "program": "our DFT code", "known_error": "In our tests on 74 crystals, none a known magnet or with a U, 83 quadrupole couplings lay typically 10% from the measured ones, but small ones can be far off, and in four salts with nearly degenerate d orbitals Fe's Mössbauer splittings were mostly 1.6 to 3 times too large."}, "notes": ["The gradients are for atoms at rest. Vzz is the tensor's principal value of largest size. A coupling is the size of eQVzz/h, for the isotope's tabulated quadrupole moment Q (Stone, IAEA, INDC(NDS)-0833, 2021). A site's number counts its element's sites in the structure's order.", "Spin–orbit coupling is left out, which can move the gradients at and beside Te. In our tests it moved some heavy elements' by next to nothing, and Bi's in Bi₂Se₃ by over half.", "The gradients are those of the magnetic state, whose order, uneven filling of the orbitals or slight distortion can give a site a gradient or an asymmetry that the structure's symmetry forbids. Where it makes a site's atoms differ, the largest is given. An NQR line leaves out the hyperfine field of that order, which would split it.", "The remaining notes are on the crystal's structure and ground state.", "r²SCAN can give a metal moments that are too large, or that the real one lacks, and can choose the wrong order."], "caution": "Some of these results are doubtful; see the notes after them.", "structure": {"cell": {"a": 5.608, "c": 7.757}, "sites": [["Cr", "1a", 0, 0, 0], ["Pd", "1b", 0, 0, 0.5], ["Pd", "1d", 0.5, 0.5, 0.5], ["Pd", "2e", 0, 0.5, 0.5], ["Pd", "2f", 0, 0.5, 0], ["Pd", "8r", 0.2475, 0.2475, 0.249], ["Te", "1c", 0.5, 0.5, 0]], "relaxed_in": "r²SCAN", "starting_structure": "a calculated one from the Alexandria database"}, "values": {"sites": {"Cr": {"Vzz_1e21_V_per_m2": 1.33, "asymmetry": 0.0, "Vzz_axis": "along c", "isotope": "53Cr", "quadrupole_coupling_size_MHz": 4.81, "highest_NQR_line_MHz": 2.4}, "Pd1": {"Vzz_1e21_V_per_m2": -1.96, "asymmetry": 0.0, "isotope": "105Pd", "quadrupole_coupling_size_MHz": 31.3, "highest_NQR_line_MHz": 9.38}, "Pd2": {"Vzz_1e21_V_per_m2": -3.39, "asymmetry": 0.0, "isotope": "105Pd", "quadrupole_coupling_size_MHz": 54.1, "highest_NQR_line_MHz": 16.2}, "Pd3": {"Vzz_1e21_V_per_m2": -1.25, "asymmetry": 0.46, "isotope": "105Pd", "quadrupole_coupling_size_MHz": 19.9, "highest_NQR_line_MHz": 5.76}, "Pd4": {"Vzz_1e21_V_per_m2": -5.16, "asymmetry": 0.79, "isotope": "105Pd", "quadrupole_coupling_size_MHz": 82.3, "highest_NQR_line_MHz": 22.5}, "Pd5": {"Vzz_1e21_V_per_m2": 3.18, "asymmetry": 0.97, "isotope": "105Pd", "quadrupole_coupling_size_MHz": 50.8, "highest_NQR_line_MHz": 13.5}, "Te": {"Vzz_1e21_V_per_m2": -4.25, "asymmetry": 0.0}}}, "ground_state": {"method": "r²SCAN", "program": "our DFT code", "energy_above_hull_meV_per_atom": 25, "magnetic_order": "ferromagnetic", "kind_of_order_is_decided_in_this_method": false}, "notes_on_the_results": {"notes": ["At Cr, a coarser mesh of k-points changes the gradient by 10%.", "By Löwdin's projections, Cr's d orbitals hold 4.79 electrons, and dxy + dx²−y² − (dxz + dyz)/2 − dz² is +0.11, with z along the axis of Vzz. These counts move charge from anions to cations, so they compare only between sites with like neighbours, and to about 0.03 electron. A positive imbalance makes Vzz more positive, but uneven p orbitals, which aren't counted, often outweigh it.", "The gradient at Pd1, Pd2, Pd3, Pd4 and Pd5 is what is left of large parts that cancel. In our repeats of gradients over 0.3 × 10²¹ V/m² that passed our other checks, our DFT code's and VASP's sizes differed by over a quarter at 3 of 36 sites of Pd and 12 of 55 of Pt.", "At Pd1, Pd2, Pd3, Pd4, Pd5 and Te, a coarser mesh of k-points may change the gradient by up to a quarter, or by 0.04 × 10²¹ V/m² where it is small.", "Where the asymmetry is near 1, Vzz's sign and axis say little.", "The remaining notes are on the crystal's structure and ground state.", "The magnetic order is undecided, since the lowest states are too close to rank with confidence."]}, "run_times": {"this_property": ["Our DFT code, r²SCAN single point with electric field gradients, 2 runs (16 atoms, spin-polarised): 57 s (392 k-points) and 78 s (768 k-points) on 16 vCPUs (Intel Xeon).", "Our DFT code, r²SCAN single point (16 atoms, 864 k-points, spin-polarised): 2.4 min on 16 vCPUs (Intel Xeon).", "Together these used 74 vCPU-minutes."]}}